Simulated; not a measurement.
{"property": "adsorption energy", "adsorbate": "PdCp(allyl)", "adsorbate_name": "(allyl)(cyclopentadienyl)palladium", "adsorbate_formula": "C8H10Pd", "surface": "α-cristobalite SiO₂(101) with 4.9 single silanols per nm²", "series": ["Adsorption of compounds of Pd on α-cristobalite SiO₂(101) with 4.9 single silanols per nm², changing the ligands", "Adsorption of PdCp(allyl) on the metals, nitrides and oxides that meet in selective deposition, changing the surface"], "definition": "The energy of the slab with one adsorbate, less those of the relaxed clean slab and the free adsorbate, so that a negative one means binding. It has no zero-point, thermal or spin–orbit term.", "method": "Plane-wave PAW DFT, with a dipole correction and Gaussian smearing of 0.01 eV, extrapolated to none. r²SCAN+rVV10 relaxed the slabs at a cutoff of 570 eV with the Γ point. rev-vdW-DF2, RPBE-D3, HSE06-D3 and ωB97M-V are self-consistent single points on those structures, at 510 eV (570 for ωB97M-V). D3 is the dftd3 library's, with zero damping for RPBE and Becke–Johnson damping for HSE06. The free adsorbate is in a box, at Γ, relaxed from a conformer that the learned potential OrbMol chose. The DFT code's cutoffs are the middle of a smooth edge, and its single points have its search for lower electronic states. The slab's runs have no spin, and that with the adsorbate was tested for a magnetic state.", "slab": "The slab was cut from the bulk crystal, with two sheets of tetrahedra. Its lowest layers are held at the bulk's places, and their cut bonds are capped with H. Its top was annealed with the learned potential PET-MAD-S 1.6, and r²SCAN+rVV10 then chose among several forms. Its cell has 64 O, 32 Si and 16 H, and one adsorbate on one side, which is 0.61 per nm².", "search": "The learned potential PET-MAD with D3 and another learned potential proposed poses from 240 starts and 48 further moves. DFT took a few steps in 14 trials, and went on to relax 3. The search was for the whole molecule, and didn't look for its reactions, whose products may lie much lower. A further search with PET-MAD, from 80 more starts, let the molecule's ligands slip on its metal, and DFT's trials include its best whole poses. Starts were put in contact, so a barrier may lie between the gas and a structure here.", "known_errors": "Against 14 measured energies of small molecules on hydroxylated silica, r²SCAN+rVV10 failed our check. It missed them by 0.51 eV on average (95% of their mean), mostly binding too strongly, and changes between like cases by 0.30 eV (326%). The other methods' errors in the energies were 83% in rev-vdW-DF2, 78% in RPBE-D3, 101% in HSE06-D3 and 93% in ωB97M-V. All but one of those cases set a powder against the best site of a small patch of glass, which has deep hollows and strained Si. They leave out additions across a Si–O bond, by a rule made after the first results. On quartz, the one crystal, r²SCAN+rVV10's error was 5%. None of those adsorbates had Pd. In 76 adsorptions of molecules on silicon and, less often, its oxide and nitride, mostly weak ones, the mean differences from our values corrected to CCSD(T) were 8% (0.05 eV) for r²SCAN+rVV10, 10% for rev-vdW-DF2, 12% for ωB97M-V, 15% for RPBE-D3 and 17% for HSE06-D3. In 70 random cases, two searches that were at least as thorough as this one differed by over 0.05 eV in five (by up to 1.2 eV, or about 50%), and in a sixth only one of them found a minimum with the molecule whole. So a lower structure is missed in a few per cent or more. In 25 cases, 1.3 to 2 times the area moved the energy by 0.02 eV on average (1%), and 0.19 at most. In 27 cases on nine crystalline faces, a slab half as thick again moved it by 0.01 eV on average (1%) and 0.08 at most, but on rutile TiO₂(110) the thickness moved it by up to 0.3 eV (12%).", "adsorption_energy_eV": {"r²SCAN+rVV10": -0.81, "rev-vdW-DF2": -0.69, "RPBE-D3": -0.73, "HSE06-D3": -0.85, "ωB97M-V": -0.79}, "agreement": "The 5 functionals agree on the sign. They span 0.16 eV, or 20% of r²SCAN+rVV10's value.", "log10_of_the_desorption_rate_per_s": {"about": "Only an estimate, which takes the binding energy for the barrier. Its prefactor of 1e16 per second is assumed, and could be off by two or three powers of ten. Each 0.1 eV of error in the energy is about another, and r²SCAN+rVV10 mostly binds too strongly, so the true rate is probably higher, and may lie outside the range. A reaction may come first.", "150 °C": {"r²SCAN+rVV10": 6, "range_over_the_functionals": [6, 8]}, "300 °C": {"r²SCAN+rVV10": 9, "range_over_the_functionals": [9, 10]}}, "in_r²SCAN+rVV10": {"geometry": {"about": "A bond here is a distance within 0.4 Å of the sum of two covalent radii, or 0.3 Å with H, and a partial one within about 0.7 Å.", "binding": "Its Pd is near enough to the surface's H for a long or partial bond.", "bonds_to_the_surface": {"adsorbate Pd (which had bonds to 8 C) to surface H (which had bonds to 1 O)": {"ang": [2.33], "bond_index_ICOBI": [0.07]}}, "height_of_its_lowest_C_over_the_outermost_O_ang": 0.97, "its_most_changed_bonds_free_and_adsorbed_ang": {"Pd–C": [[2.283, 2.368], [2.411, 2.338], [2.417, 2.468], [2.296, 2.264]], "C–C": [[1.438, 1.407], [1.42, 1.443], [1.396, 1.419], [1.44, 1.433]]}, "largest_move_in_the_slab_but_for_H_ang": {"O": 0.24}, "shortest_distance_to_its_periodic_images_ang": 8.65}, "parts_of_the_energy_eV": {"straining_the_slab": 0.16, "straining_the_adsorbate": 0.02, "joining_the_two_in_those_shapes": -0.99}, "rVV10's_term_within_the_whole_eV": -0.4, "bader_charges_e": {"net_on_the_adsorbate's_atoms": 0.08, "at_its_closest_bonds_before_and_after": {"adsorbate Pd (which had bonds to 8 C)": [0.4, 0.37], "surface H (which had bonds to 1 O)": [0.62, 0.59]}}, "dipole_of_the_free_adsorbate_debye": 1.12, "shift_of_the_vacuum_level_on_adsorption_eV": -0.47, "other_relaxed_structures": [{"binding": "Its Pd is near enough to the surface's H for a long or partial bond.", "closest_bonds": ["adsorbate Pd (which had bonds to 8 C) to surface H (which had bonds to 1 O), 2.33 Å"], "energy_from_the_same_zero_eV": -0.76}], "structure": {"about": "In Å, from the slab's nearest atom, with z along the outward normal.", "cell_ang": [[12.857, 0.0, 0.0], [-2.052, 12.692, 0.0], [0.0, 0.0, 29.0]], "adsorbate": ["Pd -0.34 -1.53 1.73", "C -2.18 -3.01 1.65", "C -2.22 -2.06 0.57", "C -2.41 -0.77 1.14", "C -2.45 -0.94 2.56", "C -2.39 -2.32 2.86", "H -2.05 -4.08 1.53", "H -2.14 -2.29 -0.48", "H -2.54 0.15 0.60", "H -2.59 -0.14 3.27", "H -2.41 -2.76 3.85", "C 1.31 -0.35 2.40", "C 1.62 -1.73 2.34", "C 1.51 -2.33 1.06", "H 1.60 0.31 1.59", "H 1.20 0.13 3.37", "H 1.74 -2.32 3.24", "H 1.79 -1.77 0.17", "H 1.57 -3.41 0.96"], "nearest_atoms_of_the_slab": ["H 0.00 0.00 0.00", "H -4.64 -2.50 0.23", "O 0.98 -1.61 -2.26", "O -2.72 -4.12 -2.20", "O -1.72 -5.73 -0.43", "O -3.88 -0.71 -1.78", "H 3.98 -0.28 -0.32", "O 4.17 -2.73 -0.77", "O 0.24 0.53 -0.79", "O -1.38 -0.68 -2.60", "O -0.14 -3.98 -1.76", "O 3.83 0.67 -0.38", "Si -1.41 -4.99 -1.85", "H -1.46 -6.65 -0.36", "O -5.40 -2.36 -0.34", "Si 0.13 -0.23 -2.23", "O -2.66 1.57 -2.38", "Si -2.83 0.01 -2.77", "Si 0.89 -3.17 -2.69", "Si -5.13 -1.74 -1.81", "O 2.37 -3.77 -2.44", "H -4.18 -5.87 -0.38", "H 5.05 -2.82 -0.38", "H 0.27 2.91 -0.32", "Si 3.93 -3.42 -2.23", "H -2.34 3.60 -0.48", "O -4.89 -2.88 -2.94", "Si -3.91 -4.11 -3.31"]}}, "orbital_levels_from_the_vacuum_eV": {"about": "A thin slab's edges differ from a thick crystal's, and may be those of either face. An empty level within 1.2 eV of the vacuum is left out.", "r²SCAN+rVV10": {"clean_slab_over_the_whole_zone": {"highest_filled": -8.31, "lowest_empty": -1.59}, "free_adsorbate": {"highest_filled": -4.56, "lowest_empty": -1.92}, "with_the_adsorbate_on_the_mesh": {"highest_filled": -4.94, "lowest_empty": -2.22, "shares_of_those_on_the_adsorbate": [0.93, 0.97]}}, "HSE06": {"clean_slab_over_the_whole_zone": {"highest_filled": -9.17, "lowest_empty": -1.4}, "free_adsorbate": {"highest_filled": -5.09, "lowest_empty": -1.52}, "with_the_adsorbate_on_the_mesh": {"highest_filled": -5.41, "lowest_empty": -1.79, "shares_of_those_on_the_adsorbate": [0.93, 0.97]}}}, "runs_below": "They are those on the slab with its adsorbate, and any that ran out of memory. The references' had like inputs, and are left out with their warnings. The first steps were stopped after six on purpose, which the DFT code can call a failure.", "run_times": ["relaxations with a learned potential, and not DFT (131 atoms): 47 s on one shared H100.", "search for poses with the learned potential PET-MAD-S 1.6.0 and D3, 2 runs (131 atoms): 1,372 to 1,580 s each on 16 vCPUs (Intel Xeon).", "r²SCAN+rVV10 first steps from several poses in the DFT code, 4 runs (131 atoms): 156 to 338 s each on 8 vCPUs (AMD EPYC).", "r²SCAN+rVV10 relaxation, 3 runs (131 atoms): 356 to 488 s each on 8 vCPUs (AMD EPYC, Intel Xeon).", "r²SCAN+rVV10 single point (131 atoms): 447 s on 8 vCPUs (AMD EPYC).", "run in the DFT code that needed more memory: 258 s on 8 vCPUs (AMD EPYC).", "r²SCAN+rVV10 single point (131 atoms): 173 s on 16 vCPUs (AMD EPYC).", "rev-vdW-DF2 and RPBE single points (131 atoms): 60 s on 8 vCPUs (AMD EPYC).", "HSE06 single point (131 atoms): 12 s on one H200.", "ωB97M-V single point (131 atoms): 27 s on one H200."]}